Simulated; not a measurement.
{"formula": "AgBiSe2", "space_group": "R-3m", "property": "shifts of the vibrations at Γ with pressure", "method": {"name": "harmonic modes at Γ, from force constants by perturbation theory in r²SCAN, in cells with 2% less and more volume, with the shape and atoms relaxed", "program": "The DFT code, with our own scripts for the modes and their slopes", "known_error": "In our tests on 14 insulators without moments, half of 62 measured slopes, all under 10 cm⁻¹ per GPa, were met within 0.4, and nine in ten within 1.1."}, "notes": ["A Grüneisen parameter is −d ln ν/d ln V, and a slope is that times the frequency over the bulk modulus, both at zero pressure and 0 K.", "In our tests, two codes' Grüneisen parameters differed by up to 0.15 for lines above 170 cm⁻¹, and mostly by up to 0.4 for those from 90 to 150, and none under 90 was compared. For a line near 90 cm⁻¹ that pressure softens fast, they were −5.9 and −4.4.", "Polar modes are taken at their transverse frequencies.", "Wavevectors q are in the reciprocal axes of the conventional cell.", "The vibrations are calculated without spin–orbit coupling, which can shift them with such heavy atoms.", "The remaining notes are on the crystal's structure and ground state.", "A measured crystal that otherwise matches it is reported with a distortion to a lower symmetry, which the calculated one lacks.", "r²SCAN puts Cu's and Ag's filled d levels too high, so such a compound's gap is typically 0.6 to 1.1 eV too narrow, and can close.", "With spin–orbit coupling a gap in r²SCAN is usually too narrow, so it needn't be nearer the real one than the gap without."], "caution": "Some of these results are doubtful; see the notes after them.", "structure": {"cell": {"a": 4.172, "c": 19.783}, "sites": [["Ag", "3a", 0, 0, 0], ["Bi", "3b", 0, 0, 0.5], ["Se", "6c", 0, 0, 0.2538]], "relaxed_in": "r²SCAN", "starting_structure": "a calculated one from the Materials Project"}, "values": {"highest_mode_slope_cm-1_per_GPa": 3.5, "highest_mode_gruneisen_parameter": 1.4, "least_gruneisen_parameter_of_modes_from_50_cm-1": 1.0, "modes": [{"frequency_cm-1": 62, "symmetry": "Eu", "allowed_in": "infrared", "gruneisen_parameter": 3.7, "slope_cm-1_per_GPa": 3.7, "kinetic_energy_and_motion": "Bi 56%, Se 31%; stretches Bi–Se"}, {"frequency_cm-1": 62, "symmetry": "A2u", "allowed_in": "infrared", "gruneisen_parameter": 5.4, "slope_cm-1_per_GPa": 5.5, "kinetic_energy_and_motion": "Ag 71%, Se 26%; stretches Ag–Se"}, {"frequency_cm-1": 70, "symmetry": "Eu", "allowed_in": "infrared", "gruneisen_parameter": 7.1, "slope_cm-1_per_GPa": 8.1, "kinetic_energy_and_motion": "Ag 64%, Se 36%; stretches Ag–Se"}, {"frequency_cm-1": 123, "symmetry": "Eg", "allowed_in": "Raman", "gruneisen_parameter": 1.7, "slope_cm-1_per_GPa": 3.4, "kinetic_energy_and_motion": "Se 100%"}, {"frequency_cm-1": 139, "symmetry": "A2u", "allowed_in": "infrared", "gruneisen_parameter": 1.0, "slope_cm-1_per_GPa": 2.3, "kinetic_energy_and_motion": "Bi 53%, Se 41%; stretches Bi–Se"}, {"frequency_cm-1": 156, "symmetry": "A1g", "allowed_in": "Raman", "gruneisen_parameter": 1.4, "slope_cm-1_per_GPa": 3.5, "kinetic_energy_and_motion": "Se 100%"}], "bulk_modulus_GPa": 61, "percent_change_of_axes_for_1_percent_of_volume": {"a": 0.27, "c": 0.46}}, "ground_state": {"method": "r²SCAN", "program": "dft", "energy_above_hull_meV_per_atom": 0, "magnetic_order": "none"}, "notes_on_the_results": {"notes": ["Its harmonic spectrum, by frozen waves, has a mode of 29i cm⁻¹ at q = (0, 0, 3/2), so the crystal may distort at 0 K, and all of this is for the undistorted structure.", "The remaining notes are on the crystal's structure and ground state.", "Learned potentials relaxed some other structures of this formula and put them higher, and DFT didn't calculate them, so one may still be lower."]}, "run_times": {"this_property": ["r²SCAN relaxation in a fixed cell, 5 runs (4 atoms, 392 k-points): from 7 s (1 step) to 13 s (3 steps) on 4 vCPUs (AMD EPYC), summing to 50 s.", "r²SCAN DFPT Γ-point phonons with their ground state, 3 runs (4 atoms, 256 k-points): 11 to 13 s each on 16 vCPUs (AMD EPYC), summing to 37 s.", "Together these used 13 vCPU-minutes."]}}